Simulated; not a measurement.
{"formula": "Ba3Pd3Ga", "space_group": "C2/m", "property": "orbital make-up of the electronic states", "method": {"name": "r²SCAN, with Löwdin's projections of the states", "program": "our DFT code", "known_error": "In our tests on 61 crystals, our DFT code and VASP agreed within 0.05 eV on a centre and 1 point on a share nine times in ten, but another choice of orbitals often changes a share by 10 to 60% of itself, and typically moves a centre by 0.1 eV, or by 0.3 for an early metal's d and 0.7 for a metal's p."}, "notes": ["Our DFT code projects the states on free atoms' orbitals, made orthogonal by Löwdin's method, and our own script averages over energy, so counts and shares are approximate.", "A shell's centre is the mean energy of the middle 80% of its filled states, over all its element's atoms, and its marks are the means around their 10% and 90% points. Its count includes its share of the bonds, so a formally empty shell has one too.", "Energies are from the Fermi level, and states are counted down to −12 eV, or −17 for Ba 5p, Ga 4s and Ga 4p. A shell may have gaps between its marks, so its centre is a mean and needn't be a level. Weight in a distant band can pull a mark far out, and the centre too.", "Densities of states are of both spins, and are converged to about 5%, except beside narrow peaks and in dips. Those at the Fermi level are averaged over about 0.1 eV, so beside a steep edge they take in its tail.", "The rest of the states lies in shells that aren't named, such as most elements' outer s, or in no orbital, as between the atoms. Most metals' empty p shells aren't projected on, so their neighbours' counts and shares take in part of that weight.", "The empty d shell of Ba is projected on for the shares, and not for the counts.", "The d shell of Ba is wide enough to take in part of the neighbours' states, so its weight at the Fermi level can be too high.", "These states are calculated without spin–orbit coupling, which would split Ba 5p."], "structure": {"cell": {"a": 12.134, "b": 4.503, "c": 16.083, "beta": 110.53}, "sites": [["Ba", "4i", 0.0258, 0, 0.3861], ["Ba", "4i", 0.0982, 0, 0.9238], ["Ba", "4i", 0.2411, 0, 0.2242], ["Pd", "4i", 0.2983, 0, 0.4619], ["Pd", "4i", 0.3947, 0, 0.9239], ["Pd", "4i", 0.437, 0, 0.7579], ["Ga", "4i", 0.2596, 0, 0.6094]], "relaxed_in": "r²SCAN", "starting_structure": "a calculated one from the Alexandria database"}, "values": {"filled_shells": {"Ba 5p": {"electrons_per_atom": 6.0, "centre_eV": -14.04, "lower_mark_eV": -14.4, "upper_mark_eV": -13.8}, "Pd 4d": {"electrons_per_atom": 9.6, "centre_eV": -2.78, "lower_mark_eV": -3.7, "upper_mark_eV": -1.9}, "Ga 4s": {"electrons_per_atom": 1.5, "centre_eV": -6.24, "lower_mark_eV": -7.5, "upper_mark_eV": -1.4}, "Ga 4p": {"electrons_per_atom": 2.5, "centre_eV": -2.3, "lower_mark_eV": -5.8, "upper_mark_eV": -0.3}}, "states_at_the_fermi_level_per_eV_per_atom": 0.42, "mean_states_per_eV_per_atom_in_ranges_from_the_fermi_level": {"−1.5 to 0 eV": 0.45, "−0.3 to 0 eV": 0.43, "0 to 0.3 eV": 0.49, "0 to 1.5 eV": 0.73}, "shares_at_the_fermi_level_percent": {"Ba 5d": 45, "Ga 4p": 20, "Pd 4d": 10, "Ga 4s": 2, "the rest": 23}, "states_at_the_fermi_level_per_eV_per_atom_of_its_element": {"Ba 5d": 0.44, "Pd 4d": 0.1, "Ga 4s": 0.066, "Ga 4p": 0.59}}, "ground_state": {"method": "r²SCAN", "program": "our DFT code", "energy_above_hull_meV_per_atom": 20, "magnetic_order": "none"}, "notes_on_the_results": {"notes": ["Within 1.5 eV of the Fermi level the density of states, per eV and atom and averaged over about 0.1 eV, is highest (1.12) at the upper end of that range. Within 1.5 eV of the Fermi level it is lowest (0.33) at −0.65 eV."]}, "run_times": {"this_property": ["Our DFT code, r²SCAN single point with density of states, 2 runs (14 atoms, 9×9×9 k-mesh, 16×16×16 k-mesh for the density of states): 5.7 to 6.5 min each on 16 vCPUs (AMD EPYC).", "Of these, the runs added for the analysis of the shells (methods run: r²SCAN) used 1.7 vCPU-hours.", "Of these, the runs added for the analysis of the Fermi level (methods run: r²SCAN) used 91 vCPU-minutes.", "A calculation may also rest on runs that weren't added for it."]}}